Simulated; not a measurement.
{"formula": "C4H12CoN2O6S2", "space_group": "P2_1/c", "property": "relaxed structure and formation energy", "method": {"name": "r²SCAN+rVV10", "program": "dft", "known_error": "On molecular and organic crystals with hydrogen in our tests, none with a Hubbard U, it put 14 formation energies 0.1 eV per atom below their measured enthalpies, and made volumes 5% too small, on average. Its competing phases and elements may have used any of our builds. Put on one zero, their energies agreed within 0.13 meV per atom in nine of ten, but about one magnetic run in fifty ended in another state."}, "notes": ["The hull is built from a list of measured and predicted phases of these elements, in the same method. Most of those were relaxed by a learned potential and then loosely by DFT, which in a few left the potential's cell as it was.", "In our tests the cohesive energies of 22 transition metals missed by 0.4 eV per atom on average, and a compound carries its elements' errors in proportion.", "The formation energy leaves out zero-point energy, which matters with so much hydrogen, and in our tests those of compounds rich in N–H bonds lay 0.06 to 0.19 eV per atom below their measured enthalpies.", "An organic compound can lie far above the hull and still keep, since its bonds change only over high barriers.", "The groups are judged by their atoms' distances, and leave out bonds to metals.", "A label such as H1 counts that element's sites, in the structure's order.", "Our list of phases has no other structure of this formula, so none was compared.", "Without a U, the gap in r²SCAN+rVV10 of a compound with moments on an open d shell can be several times too narrow.", "r²SCAN+rVV10 can choose the wrong magnetic order, or give one to a crystal that really has none."], "caution": "Some of these results are doubtful; see the notes after them.", "structure": {"cell": {"a": 5.053, "b": 8.111, "c": 11.978, "beta": 106.43}, "sites": [["N", "4e", 0.0769, 0.2458, 0.4944], ["H", "4e", 0.004, 0.2367, 0.7743], ["H", "4e", 0.1074, 0.6975, 0.0523], ["H", "4e", 0.1194, 0.1927, 0.5748], ["H", "4e", 0.2806, 0.0523, 0.432], ["H", "4e", 0.3197, 0.1806, 0.2633], ["H", "4e", 0.4876, 0.2243, 0.4926], ["Co", "2a", 0, 0, 0], ["C", "4e", 0.2254, 0.2434, 0.8165], ["C", "4e", 0.2843, 0.1868, 0.4385], ["O", "4e", 0.2454, 0.5617, 0.3894], ["O", "4e", 0.2608, 0.5092, 0.1899], ["O", "4e", 0.341, 0.5527, 0.6476], ["S", "4e", 0.3552, 0.0422, 0.8113]], "relaxed_in": "r²SCAN+rVV10", "before_relaxation": {"source": "a measured one from the Crystallography Open Database", "space_group": "P2_1/c", "cell": {"a": 5.139, "b": 8.278, "c": 12.179, "beta": 107.19}, "sites": [["N", "4e", 0.0746, 0.25, 0.4925], ["H", "4e", 0.0445, 0.2498, 0.7822], ["H", "4e", 0.076, 0.708, 0.048], ["H", "4e", 0.102, 0.21, 0.56], ["H", "4e", 0.2915, 0.0771, 0.4423], ["H", "4e", 0.331, 0.1868, 0.2816], ["H", "4e", 0.4644, 0.2317, 0.4904], ["Co", "2a", 0, 0, 0], ["C", "4e", 0.238, 0.2433, 0.8218], ["C", "4e", 0.2882, 0.1942, 0.4429], ["O", "4e", 0.2261, 0.5572, 0.3848], ["O", "4e", 0.254, 0.502, 0.1929], ["O", "4e", 0.3556, 0.5417, 0.643], ["S", "4e", 0.3473, 0.0422, 0.8133]]}}, "values": {"formation_energy_eV_per_atom": -0.625, "energy_above_hull_meV_per_atom": 177, "cohesive_energy_eV_per_atom": 4.21, "band_gap_eV": 1.9, "gap_is_direct": false, "least_direct_gap_eV": 1.96, "density_g_per_cm3": 2.17, "volume_Å3_per_atom": 8.72, "magnetic_order": "antiferromagnetic", "kind_of_order_is_decided_in_this_method": false, "net_moment_μB_per_formula_unit": 0.0, "covalent_groups_of_non_metals_per_formula_unit": {"C2H6NO3S": 2}, "dimensions_of_bonding": 1, "is_polar": false, "nearest_neighbours_Å": {"N–H": 1.02, "H–C": 1.09, "O–S": 1.46, "N–Co": 2.1}, "neighbours": {"N": "2 H at 1.02 Å (106° apart), 1 C at 1.47 Å and 1 Co at 2.10 Å (C–N–Co 120°)", "H1, H4, H5 and H6": "1 C at 1.09 Å", "H2 and H3": "1 N at 1.02 Å, facing 1 O at 2.13 to 2.22 Å (N–H···O 138 to 151°)", "Co": "2 N at 2.10 Å and 4 O (2 at 2.12 and 2 at 2.13 Å) [CoN₂O₄ octahedron, angles 84 to 96°]", "C1": "2 H at 1.09 Å (109° apart), 1 C at 1.52 Å and 1 S at 1.77 Å (C–C–S 114°)", "C2": "2 H at 1.09 Å (108° apart), 1 N at 1.47 Å and 1 C at 1.52 Å (N–C–C 110°)", "O1 and O3": "1 S at 1.48 Å and 1 Co at 2.12 to 2.13 Å (S–O–Co 131 to 142°)", "O2": "1 S at 1.46 Å", "S": "3 O (1 at 1.46 and 2 at 1.48 Å) and 1 C at 1.77 Å"}, "lowest_mixture_of_other_formulas": [{"formula": "(NH4)4(CO3)(HCO3)2·H2O", "space_group": "Fmm2", "share_of_atoms": 0.685, "formation_energy_eV_per_atom": -0.915, "structure_is_from": "the Materials Project"}, {"formula": "CoS2", "space_group": "Pa-3", "share_of_atoms": 0.111, "formation_energy_eV_per_atom": -0.504, "structure_is_from": "the Materials Project"}, {"formula": "H2O", "space_group": "R-3", "share_of_atoms": 0.111, "formation_energy_eV_per_atom": -1.067, "structure_is_from": "the Materials Project"}, {"formula": "C", "share_of_atoms": 0.093}], "energy_above_that_mixture_meV_per_atom": 177}, "measured": ["Measured at an unlisted temperature: a = 5.139 Å, b = 8.278 Å, c = 12.179 Å and β = 107.19° (Yang et al., Acta Crystallographica E, 2010; COD 2228182). The relaxed volume is 4.9% smaller. In the measured cell, the relaxed fractional coordinates put every atom but H within 0.14 Å of its measured place, and every H within 0.24 Å. A measured place of H is often rough, above all where it was found with X-rays, which hardly see H and put it too near the atom that it is bonded to.", "Measured: volume 9.17 Å³/atom (293 K, diffraction)."], "notes_on_the_results": {"notes": ["DFT reaches this structure both by itself and after a learned potential has taken the relaxation's first steps. No distortion of lower symmetry was looked for, except any that an order of spins or orbitals brings, so the crystal may be unstable against one.", "The lowest orders that were compared lie within 1 meV per magnetic atom of each other, so in this method the crystal would order only below about 10 K, if at all, unless other pairs of spins couple more strongly.", "Through its 2 N and 4 O, Co shares corners with 4 S. Through its 3 O, S shares corners with 2 Co. That count leaves out C.", "The strongest bonds, judged by their lengths, form chains, and the shortest contact between those is H–O at 2.13 Å. Between atoms other than H it is N–O at 3.06 Å.", "The formation energy is relative to N₂ molecules, H₂ molecules, ferromagnetic fcc Co (lower in r²SCAN+rVV10 than its usual form), graphite, O₂ molecules and orthorhombic S₈.", "The relaxed crystal is itself among the listed phases, and the Materials Project or the COD lists a sample in its space group.", "The magnetic order is undecided, since the lowest states are too close to rank with confidence.", "The band gap is indirect, from the zone-boundary point k = (0.5, 0.5, −0.5) to the zone-boundary point k = (0, 0.5, 0). The least direct gap lies at the zone-boundary point k = (0.5, 0.5, 0). Here k is in the reciprocal axes of the conventional cell."]}, "run_times": {"relaxation_and_ground_state": ["The learned potential PET-OMat, first guess at the structure, which DFT may not use (54 atoms): 21 s on 4 vCPUs (AMD EPYC).", "r²SCAN+rVV10 single point, 10 runs: from 8 s (54 atoms, 16 k-points, light settings) to 21 s (108 atoms, 8 k-points, spin-polarised, light settings) on 16 vCPUs (AMD EPYC), summing to 2.5 min.", "r²SCAN+rVV10 relaxation, 4 runs (54 atoms, spin-polarised): from 33 s (84 k-points, 2 steps) to 66 s (24 k-points, 11 steps) on 16 vCPUs (AMD EPYC), summing to 3.0 min.", "r²SCAN+rVV10 single point with band energies, 2 runs (54 atoms, 84 k-points, spin-polarised): 58 s (bands at 30 k-points) and 76 s (bands at 90 k-points) on 16 vCPUs (AMD EPYC).", "Together these used 2.1 vCPU-hours."]}}